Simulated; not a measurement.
{"formula": "Zn2Ti3O8", "space_group": "P4_332", "property": "point defect", "of": {"defect": "Cl on O's site", "site": ["O", "24e", 0.1071, 0.1397, 0.3911]}, "method": {"name": "HSE06 supercell at one k-point, with the atoms held where r²SCAN left them after a search in PBEsol, and corrected for its size", "program": "VASP 6.6.1, with our DFT code for the band gap and the permittivities, and pydefect 0.10.1 for the correction", "known_error": "Twenty donors' levels were 0.13 eV from measured ones on average, but the eight deeper than 0.1 eV were 0.3 off and the worst 1.2."}, "notes": ["Only the nearest neighbours are listed, so longer bonds may be left out.", "In such a compound of Ti, HSE06's gap may be too wide as well as too narrow, and the levels' depths err with it.", "The remaining notes are on the crystal's structure and ground state.", "In a wide-gap oxide of Ti, V, Nb, Ta, Mo or W, the gap in r²SCAN is typically 0 to 15% below the measured edge of absorption, by our tests."], "caution": "Some of these results are doubtful; see the notes after them.", "structure": {"cell": {"a": 8.375}, "sites": [["Zn", "8c", 0.2565, 0.2565, 0.2565], ["Ti", "12d", 0.125, 0.3628, 0.8872], ["O", "8c", 0.3916, 0.3916, 0.3916], ["O", "24e", 0.1071, 0.1397, 0.3911]], "relaxed_in": "r²SCAN", "starting_structure": "a calculated one from the Open Quantum Materials Database"}, "values": {"host_band_gap_eV": 4.42, "stable_charges": [1, 0], "further_charges_may_be_stable": true, "transition_levels": [{"charges": "+1/0", "above_valence_band_eV": 3.89, "below_conduction_band_eV": 0.52}]}, "ground_state": {"method": "r²SCAN", "program": "our DFT code", "energy_above_hull_meV_per_atom": 0, "magnetic_order": "none"}, "notes_on_the_results": {"notes": ["Charges from +1 to −1 were calculated, in a supercell of 104 atoms whose images lie 11.8 Å apart. There, at one mean-value k-point, away from Γ, VASP relaxed eleven defect structures with PBEsol, and then, with r²SCAN, the best at each charge that the defect held. A relaxation stops, often at its first step in the second functional, once it is predicted to gain under 4 meV more in the first or 8 meV in the second, and that gain is counted. One that runs out of steps may have up to 50 meV left. The size correction (after Kumagai and Oba) uses a static permittivity of 23. Of two sites it is on the one that is lowest at a charge of +1, by 0.67 eV in PBEsol. Its other charges were started only there, and on another site its levels may differ.", "VASP then ran HSE06 on two of the defect's structures and on the perfect cell, with the atoms held. Those are the states that were stable in r²SCAN or might become so, and the hybrid hasn't tested any other charge. The valence-band top is the perfect cell's highest level, moved by r²SCAN's step from its k-point to the true top, and the gap of 4.4 eV is HSE06's by our DFT code.", "As the Fermi level rises through the gap, the defect's charge goes from +1 to 0. (+1/0) lies 3.89 eV above the valence-band top and 0.52 eV below the conduction-band bottom. No negative state was found to be stable in the gap (but no starting structure put a second electron into the first one's distortion).", "Counting from the valence-band top, the study from r²SCAN's energies, in the same gap, has (+1/0) at 3.92 eV. That study's energy at a charge of 0 isn't plain r²SCAN's, whose self-interaction tends to spread a carrier. The trapped electron's energy is taken from its orbital, as calculated in the same structure without that carrier.", "At a charge of +1, it has 1 Zn at 2.27 Å and 2 Ti at 2.41 to 2.50 Å, where O had 2 Ti at 1.86 to 1.99 Å and 1 Zn at 1.95 Å, and lies 0.5 Å off the site. At a charge of 0, with one unpaired electron and 74% of the atoms' spin on one Ti, it has 1 Zn at 2.26 Å and 2 Ti at 2.39 to 2.50 Å, where O had 2 Ti at 1.86 to 1.99 Å and 1 Zn at 1.95 Å, and lies 0.5 Å off the site.", "With self-interaction taken out, the study in r²SCAN traps an electron 0.50 eV from the conduction-band bottom, at a charge of 0. Methods can differ by half an eV or more on such a carrier, even on one structure.", "At a charge of −1 the extra electrons spread widely from each of the search's usual starting structures that settled in PBEsol, whose conduction band lies too low. So four distorted starting structures were relaxed again at a k-point where that band lies 0.22 eV higher. None gave a settled structure with those electrons localised in the gap. A DX centre isn't ruled out.", "The remaining notes are on the crystal's structure and ground state.", "Learned potentials relaxed some other structures of this formula and put them higher, and DFT didn't calculate them, so one may still be lower."]}, "run_times": {"this_property": ["Our DFT code, r²SCAN single point (52 atoms, 3×3×3 k-mesh): 46 s on 4 vCPUs (Intel Xeon Platinum 8259CL).", "Our DFT code, HSE06 single point with band energies (52 atoms, 3×3×3 k-mesh, bands at 1 k-point): 3.3 min on 32 vCPUs (AMD EPYC).", "Our DFT code, r²SCAN single point with band energies (52 atoms, 32 k-points, bands at 4 k-points): 13 s on 16 vCPUs (AMD EPYC).", "Our DFT code, r²SCAN DFPT Γ-point phonons, permittivity and Born charges with their ground state (52 atoms, 3×3×3 k-mesh, further k-points of its own for the field's response): 6.8 min on 4 vCPUs (AMD EPYC 9R45).", "pydefect, finite-size charge corrections, 17 runs: 2 to 4 s each on 4 vCPUs (AMD EPYC), summing to 46 s.", "Its runs, timed or not, include those on the perfect crystal, and the semilocal search for the defect's structures."]}}